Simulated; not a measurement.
{"formula": "Sc3Ti2NbN6", "space_group": "C2/m", "property": "Bader charges", "method": {"name": "r²SCAN, with Bader's analysis of the density", "program": "our DFT code", "known_error": "In our tests on over 100 crystals, our DFT code's and VASP's mean charges of an element differed by 0.01 e in the median, and by about 0.3 e at most, in perchlorates, where our DFT code's match a calculation with all the electrons."}, "notes": ["A Bader charge is not an oxidation state: in a salt it's usually smaller, and in an alloy it also counts how the atoms share the space.", "Our own script averages the atoms' charges, and gives any maximum of the density on a bond between two like atoms of a non-metal or metalloid to those atoms.", "Electrons between the atoms, as in an electride, count as an atom's unless the density has a maximum there."], "structure": {"cell": {"a": 5.347, "b": 9.265, "c": 5.394, "beta": 109.31}, "sites": [["Sc", "2a", 0, 0, 0], ["Sc", "4g", 0, 0.3325, 0], ["Ti", "4h", 0, 0.1676, 0.5], ["Nb", "2d", 0, 0.5, 0.5], ["N", "4i", 0.242, 0, 0.74], ["N", "8j", 0.2489, 0.3308, 0.7394]], "relaxed_in": "r²SCAN", "starting_structure": "a calculated one from the Alexandria database"}, "values": {"mean_charges_e": {"Sc": 1.78, "Ti": 1.88, "Nb": 2.0, "N": -1.85}, "mean_basin_volumes_Å3": {"Sc": 8.5, "Ti": 8.0, "Nb": 10.8, "N": 12.3}}, "ground_state": {"method": "r²SCAN", "program": "our DFT code", "energy_above_hull_meV_per_atom": 47, "magnetic_order": "none"}, "run_times": {"this_property": ["Our DFT code, r²SCAN single point with Bader charges (12 atoms, 9×9×9 k-mesh): 13 s on 16 vCPUs (AMD EPYC)."]}}